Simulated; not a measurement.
{"formula": "MnNi", "space_group": "P4/mmm", "property": "relaxed structure and ground state", "method": {"name": "PBE", "program": "dft", "in_general": "The crystal is relaxed with density functional theory in a plane-wave PAW code, using PBE, a GGA functional, with spin. DFT starts from a learned potential's guess (PET-MAD or PET-OMat) where that lies near the starting structure, and from the starting structure too where the guess goes far. A few collinear magnetic orders are tried wherever a moment survives, and the relaxation keeps the starting symmetry unless such an order lowers it. All this is at 0 K, for perfectly ordered crystals, without zero-point energy, spin–orbit coupling, a Hubbard U or long-range dispersion forces."}, "values": {"volume_Å3_per_atom": 11.7, "density_g_per_cm3": 8.07, "formation_energy_eV_per_atom": -0.155, "band_gap_eV": 0.0, "magnetic_order": "antiferromagnetic", "net_spin_moment_μB_per_formula_unit": 0.0, "largest_atomic_spin_moment_μB": 3.08}, "structure": {"cell": {"a": 2.555, "c": 3.583}, "sites": [["Mn", "1a", 0, 0, 0], ["Ni", "1d", 0.5, 0.5, 0.5]], "relaxed_in": "PBE", "starting_structure": "a calculated one from the Open Quantum Materials Database", "before_relaxation": {"space_group": "P4/mmm", "cell": {"a": 2.703, "c": 3.289}, "sites": [["Mn", "1a", 0, 0, 0], ["Ni", "1d", 0.5, 0.5, 0.5]]}}, "notes_on_the_results": {"notes": ["Relaxed MnNi: space group P4/mmm, 2 atoms in the primitive cell, 11.70 Å³ per atom, 8.07 g/cm³", "Neighbours: Mn has 8 Ni at 2.54 Å and 4 Mn at 2.56 Å [cuboctahedron]. Ni has 8 Mn at 2.54 Å and 4 Ni at 2.56 Å [cuboctahedron].", "DFT ends in this structure both from the starting structure and from a learned potential's guess.", "Formation energy: −0.155 eV per atom, from α-Mn (space group I-43m, taken as ferrimagnetic, unlike the real metal) and ferromagnetic fcc Ni (space group Fm-3m).", "Magnetism: antiferromagnetic, with no net moment. Spins are opposed in all of the Mn–Mn pairs at 2.56 Å and in none at 3.58 Å. The spins form alternating (110) layers, 1.8 Å apart. The moments within atomic spheres, whose radii are about 0.4 of each atom's shortest bond and so grow with it, are Mn ±3.08 μB.", "This is the lowest state found from 17 collinear starts. On one structure close to the final one, rougher runs with fewer k-points give the states these energies in meV per Mn, by the share of Mn–Mn pairs that are opposed: this order (all at 2.56 Å and none at 3.58 Å), −455; all at 2.56 Å and all at 3.58 Å, −336; half at 2.56 Å and all at 3.58 Å, −95; parallel (2.3 μB on Mn), 0. With each relaxed and with the full k-points, this state lies 281 meV per Mn below parallel spins. The list leaves out further states, from +20 up.", "Band gap (PBE): none, so it is a metal. Its electrons could fill whole bands, but these overlap the next by at least 1.67 eV. The density of states at the Fermi level, averaged over about 0.1 eV, is 0.21 per eV per atom."]}, "run_times": {"this_calculation": ["The learned potential PET-OMat, first guess at the structure, which DFT may not use (2 atoms): 12 s on 4 vCPUs (AMD EPYC).", "PBE single point, 24 runs (spin-polarised): from 3 s (2 atoms, 320 k-points) to 12 s (4 atoms, 1,152 k-points, light settings) on 4 vCPUs (AMD EPYC), summing to 2.2 min.", "PBE relaxation, 11 runs (spin-polarised): from 5 s (2 atoms, 1,296 k-points, 2 steps) to 31 s (4 atoms, 792 k-points, 11 steps) on 4 vCPUs (AMD EPYC), summing to 2.5 min.", "PBE relaxation, 3 runs (4 atoms, spin-polarised, 5 steps): from 13 s (4,212 k-points) to 25 s (4,704 k-points) on 16 vCPUs, summing to 53 s.", "PBE single point (2 atoms, 2,178 k-points, spin-polarised, light settings): 4 s on 4 vCPUs (AMD EPYC).", "PBE single point with band energies (4 atoms, 4,212 k-points, bands at 397 k-points, spin-polarised): 16 s on 4 vCPUs (AMD EPYC).", "Together these used 35 vCPU-minutes."]}}